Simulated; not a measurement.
{"film": "amorphous InGaZnO₄ (cooled at 3 K/ps)", "defect": "an oxygen vacancy", "series": "Oxygen vacancies in amorphous InGaZnO₄ (cooled at 3 K/ps), from site to site", "method": "Plane-wave PAW DFT in our DFT code, at the one k-point (¼, ¼, ¼) and at the film's own fixed lattice. r²SCAN found the structures, with the middle of a smooth cutoff at 330 eV in the searches and then at 540 eV. HSE06, DD-PBE0 and HISS are single points at those structures, at 510 eV. DD-PBE0 has 1/ε∞ = 0.275 of exact exchange, by the film's calculated ε∞, and HISS is a double range-separated hybrid. An even number of electrons was relaxed without spin, and then tested for a lower magnetic state in r²SCAN, but in the hybrids only at saddles with a narrow gap. \"HSE06, relaxed\" is no single point, but has each structure converged again in HSE06. At each charge DFT relaxed starting structures about the site, and for a full shell that stayed there a learned potential proposed more. The lowest form at the site was taken, which needn't be the lowest in the cell. Where hops were searched, it then settled, step by step, into any lower minimum that it reaches with its electrons kept, either over less than 0.2 eV or, if that minimum is no hop away, by a way no higher than its lowest hop. Values are for the settled form unless they say otherwise. A vacancy lies at that O site of the perfect film which is left over when all O are matched to those by the least movement, so it can move while trapped electrons stay on some of the same metals. An ionised one often settles at another site, and its main level then includes that move. Annealing, which wasn't done, would let an ionised one find lower sites and the glass close up further about it, and so raise its levels. A formation energy has the Fermi level at the conduction edge, counts O from ½O₂ and H from ½H₂ at rest, and has Kumagai and Oba's correction for a charge's images. A level (q/q′) is the Fermi level at which those charges tie. Levels are counted from the same method's conduction edge in the perfect cell, with its atoms at rest, so a negative one is in the gap and a positive one in the band. That edge is at Γ, from a 2×2×2 mesh. Electrons that spread over more than a quarter of the atoms are the band's, and give no value. Atoms' shares and charges, lengths and harmonic wavenumbers are r²SCAN's. A free energy adds the ideal gas and three modes for each atom that comes or goes, and no other change in the film's vibrations or edges. To see whether the glass itself had relaxed, each full shell's form was undone, with any missing O put back in the best of up to 25 holes. A form one hop away wasn't, and may include such a gain. It's the end of one of the lowest few hops, and others may end lower. In, Ga and Zn count as bonded to O within 2.65, 2.35 and 2.5 Å, and to H within 2.45, 2.2 and 2.25. A bond to O is broken or made if it passes that by 0.15 Å on both sides. Coordinates are in Å from the O, the vacant site, the H or the middle of two H.", "film's_making": "The film is modelled by 8 cubic, periodic and stoichiometric cells of 168 atoms, with no surface and no hydrogen of their own. A learned potential cooled each from a melt, at 3 K/ps from 1,900 to 700 K, at no pressure. r²SCAN relaxed the cells to zero pressure, though a cube keeps a shear stress of about 1 GPa, and aged them: it put a vacancy (neutral, and +2) or a proton at each O, or a hydride beside each metal atom, relaxed, undid that and relaxed again, and kept any form that was over 0.04 eV lower with no O–O or metal–metal bond. A wider search can still find lower ones. A sputtered or ALD film isn't made so, and its structure may differ.", "known_errors": "At 34 sites r²SCAN's search was repeated with twice the effort and another seed. Of their 60 forms, 49 kept their energy within 0.05 eV. Seven came out lower, by up to 0.4 eV (about 30% of r²SCAN's gap), and four higher, by up to 0.75. Forms in five compositions were relaxed again in cells eight times as large, in r²SCAN at the lower cutoff and with no new search. Some bare vacancies then gave their electrons to the band, and fell by 0.4 to 1.5 eV (30% of r²SCAN's gap or more), so the small cell can hold forms that a film wouldn't. They were all three neutral ones whose filled level lay within 0.3 eV of the conduction edge, three of 13 from there to 0.7, and seven of nine at +1 within 0.6, but none of 13 deeper forms. With electrons kept at the defect, 39 levels moved by 0.05 eV (root mean square; 4% of that gap), and 81 formation energies by 0.06, but 20 others, in which more than five atoms move over 0.5 Å, by 0.18 (15%). At the same structures, 16 r²SCAN levels differed in VASP by 0.04 eV, and 40 formation energies by 0.07 (root mean squares; 3 and 5% of the gap). From each method's conduction edge, 29 levels lay on average 0.57 eV higher in r²SCAN than in the RPA with G₀W₀'s edge, and 0.40 higher in HSE06 (19 and 14% of G₀W₀'s gap). DD-PBE0's and HISS's differed from the RPA's by 2 and 5% of it (root mean squares), though their gaps are 17% wider. Where the ionised vacancy barely stays at its site, how far it settles depends on the search. ", "lab_check": "We found no measured thermodynamic level or formation energy of this defect in an amorphous film, so those and their trends with composition are unchecked. In crystalline ZnO, each method makes the vacancy deep, with no stable +1 charge, as is observed. Its filled level's depth there was 32% (1.0 eV) less than its absorption peak's energy in HSE06, which misses our bar of 0.8 eV, and 9 to 11% less in DD-PBE0 and HISS. With no bar set, 53 neutral vacancies' filled levels in amorphous InGaZnO₄ were compared with the mean optical depths of states in two sorts of transistor, which were put down to vacancies only by comparison with DFT. On average HSE06's were 17 and 31% too shallow, DD-PBE0's 36 and 13% too deep, and HISS's within 15%. HSE06's gap of amorphous InGaZnO₄ is 21% under measured ones, and DD-PBE0's and HISS's are 8 to 9% over.", "cell": {"atoms": "In24 Ga24 Zn24 O96", "side_Å": 12.8, "film's_density_g/cm³": 5.88}, "site": "cell 8, site 156 (In3Zn), an O that was chosen at random, apart from its cell's others", "that_O_in_the_perfect_film": {"its_metals_(and_how_many_O_each_has)": "Zn at 1.97 Å (4 O), In at 2.10 Å (6 O), In at 2.27 Å (5 O), In at 2.45 Å (6 O)", "Bader_charge_e": -1.29, "electron's_potential_energy_over_the_mean_at_O_eV": 0.24, "atoms_within_3.5_Å_xyz": "O 0.00 0.00 0.00; Zn 0.68 1.61 0.91; In 0.95 -1.87 -0.04; In 0.08 0.57 -2.19; In -1.80 -0.65 1.53; O -1.27 -2.51 0.36; O 1.33 -1.18 -2.24; O -2.90 0.17 -0.22; O -0.51 0.39 2.94; O -0.79 2.40 -1.65; O -1.00 2.58 1.28; O 2.19 0.83 2.10; O 2.02 1.39 -1.99; O 1.41 -1.92 2.07; Ga 1.17 -0.38 3.09; In -2.42 2.33 -0.33; Ga 3.02 -0.22 -1.71"}, "cell's_gap_eV": {"r²SCAN": 1.43, "HSE06": 2.55, "DD-PBE0": 3.5, "HISS": 3.5, "HSE06, relaxed": 2.6}, "calculated_static_permittivity_in_the_correction": 12.8, "charges": [{"charge": "+2", "starting_structures": "29, of which 26 went to another place or bonding", "has_settled_at_another_O_site": {"its_metals_(and_how_many_O_each_has)": "Ga at 2.01 Å (6 O), Ga at 2.02 Å (5 O), In at 2.15 Å (5 O), In at 2.34 Å (6 O)", "Bader_charge_e": -1.32, "electron's_potential_energy_over_the_mean_at_O_eV": 0.19}, "from_the_chosen_site_Å": 2.87, "film's_change": {"furthest_move": "O by 1.94 Å", "move_over_0.5_Å": "3 O, 2 In and 1 Zn", "bonds_broken": "1 In–O, 1 Ga–O and 1 Zn–O", "bonds_made": "4 In–O, 1 Ga–O and 1 Zn–O"}, "atoms_within_3.5_Å_xyz": "O -0.39 1.19 1.44; Ga 1.49 1.11 0.78; Ga 0.91 -0.80 -1.92; O 2.13 0.50 -0.96; O 1.64 -0.54 1.74; In -1.14 2.11 -0.68; In -0.43 -0.73 2.37; O 0.13 0.98 -2.44; O -0.71 -1.77 -1.84; O 0.87 2.73 -0.23; O -0.27 -2.58 1.38; Ga -1.06 -2.75 -0.27; O 1.90 -2.14 -0.87; O -2.79 0.91 -0.93; Ga 1.87 2.01 -2.05; Zn 2.10 -2.49 1.16", "formation_energy_eV": {"r²SCAN": 2.86, "HSE06": 2.98, "DD-PBE0": 3.81, "HISS": 3.94, "HSE06, relaxed": 3.03}, "of_which_the_images'_correction_in_r²SCAN_eV": 0.41, "a_lower_form_one_hop_away": {"hop": "the vacancy moves", "barrier_in_r²SCAN_eV": 0.61, "formation_energy_eV": {"r²SCAN": 2.76, "HSE06": 2.94, "DD-PBE0": 3.77, "HISS": 3.93, "HSE06, relaxed": 3.0}}, "formation_energy_at_the_chosen_site,_before_it_settles_eV": {"r²SCAN": 3.08, "HSE06": 3.3, "DD-PBE0": 4.15, "HISS": 4.41, "HSE06, relaxed": 3.37}}, {"charge": "+1", "starting_structures": "4, of which 3 gave electrons to the conduction band", "trapped_electrons": {"of_the_highest_filled_level": "In with 5 O has 17% (and gains 0.29 e), Zn with 4 O has 6% (and gains 0.11 e)", "closest_of_those_metals": "In–Zn at 3.80 Å, against 3.61 in the perfect film"}, "film's_change": {"furthest_move": "O by 0.91 Å", "move_over_0.5_Å": "2 O and 1 In", "bonds_broken": "1 Zn–O", "bonds_made": "3 In–O"}, "trapped_electrons'_Kohn–Sham_level_eV": {"r²SCAN": -0.09, "HSE06": -0.4, "DD-PBE0": -1.14, "HISS": -0.7, "HSE06, relaxed": -0.76}, "formation_energy_eV": {"r²SCAN": 3.59, "HSE06": 3.71, "DD-PBE0": 4.21, "HISS": 4.62, "HSE06, relaxed": 3.72}, "of_which_the_images'_correction_in_r²SCAN_eV": 0.12}, {"charge": "0", "starting_structures": "34, of which 7 gave electrons to the conduction band", "trapped_electrons": {"of_the_highest_filled_level": "In with 5 O has 23% (and gains 0.69 e), Zn with 3 O has 16% (and gains 0.32 e)", "closest_of_those_metals": "In–Zn at 3.09 Å, against 3.61 in the perfect film"}, "film's_change": {"furthest_move": "In by 0.83 Å", "move_over_0.5_Å": "1 In", "bonds_made": "2 In–O"}, "atoms_within_3.5_Å_xyz": "Zn 0.70 1.40 0.77; In 0.84 -1.57 -0.03; In -1.93 -0.70 1.65; O -2.81 0.13 -0.23; O -1.35 -2.47 0.42; O -0.92 2.43 1.20; O 1.32 -1.07 -2.32; O -0.74 2.24 -1.76; O -0.55 0.33 2.97; In 0.25 0.74 -2.99; O 2.15 0.80 2.11; O 1.39 -1.96 2.12; In -2.34 2.27 -0.39; Ga 1.14 -0.42 3.11; O 2.09 1.45 -2.19; Ga 2.99 -0.19 -1.71", "trapped_electrons'_Kohn–Sham_level_eV": {"r²SCAN": -0.4, "HSE06": -0.87, "DD-PBE0": -1.67, "HISS": -1.28, "HSE06, relaxed": -1.01}, "formation_energy_eV": {"r²SCAN": 3.53, "HSE06": 3.35, "DD-PBE0": 3.44, "HISS": 3.92, "HSE06, relaxed": 3.35}}], "level_(+2/0)_from_the_conduction_edge_eV": {"r²SCAN": 0.33, "HSE06": 0.19, "DD-PBE0": -0.19, "HISS": -0.01, "HSE06, relaxed": 0.16}, "that_level_with_the_lower_forms_one_hop_away_eV": {"r²SCAN": 0.39, "HSE06": 0.21, "DD-PBE0": -0.16, "HISS": -0.01, "HSE06, relaxed": 0.17}, "stable_charge_at_the_conduction_edge,_before_any_hop": {"r²SCAN": "+2", "HSE06": "+2", "DD-PBE0": "0", "HISS": "0", "HSE06, relaxed": "+2"}, "those_methods_agree_on_it": false, "levels_with_every_charge_at_the_chosen_site_eV": {"(+2/0)": {"r²SCAN": 0.22, "HSE06": 0.02, "DD-PBE0": -0.36, "HISS": -0.24, "HSE06, relaxed": -0.01}, "(+2/+1)": {"r²SCAN": 0.51, "HSE06": 0.41, "DD-PBE0": 0.05, "HISS": 0.21, "HSE06, relaxed": 0.36}, "(+1/0)": {"r²SCAN": -0.06, "HSE06": -0.36, "DD-PBE0": -0.77, "HISS": -0.7, "HSE06, relaxed": -0.37}}, "correlation_energy_U_there,_the_second_electron's_level_less_the_first's_eV": {"r²SCAN": -0.57, "HSE06": -0.77, "DD-PBE0": -0.82, "HISS": -0.92, "HSE06, relaxed": -0.73}, "notes": ["At charge +1, in r²SCAN and HSE06, the highest filled level lies over the conduction edge or within 0.6 eV of it, so in a larger cell the band may take its electrons."], "note_on_the_runs": "A run of rough relaxations has up to four, with the time of all and the steps of the longest.", "run_times": ["rough r²SCAN relaxations of a search, in our DFT code, 30 runs (167 to 168 atoms): 61 to 612 s each on 8 vCPUs (AMD EPYC, Intel Xeon).", "relaxations with a learned potential, and not DFT, 2 runs (167 atoms): 5 to 6 s each on one shared H100.", "r²SCAN relaxation and single point, in our DFT code, 7 runs (167 to 168 atoms): 213 to 375 s each on 8 vCPUs (AMD EPYC).", "single points in HSE06, DD-PBE0, HISS, with the search for lower states, in our DFT code, 4 runs (167 to 168 atoms): 36 to 45 s each on one H200.", "HSE06 relaxation and single point, in our DFT code, 4 runs (167 to 168 atoms): 20 to 26 s each on one H200.", "rough r²SCAN relaxations of a search, in our DFT code (167 atoms): 151 s on 4 vCPUs (AMD EPYC).", "single points in HSE06, DD-PBE0, HISS, with the search for lower states, in our DFT code (167 atoms): 106 s on one H100.", "HSE06 relaxation and single point, in our DFT code (167 atoms): 45 s on one H100.", "the molecule O₂ in each method, in our DFT code (2 atoms): 256 s on 8 vCPUs (AMD EPYC).", "r²SCAN force constants by finite differences, in our DFT code (168 atoms): 280 s on 8 vCPUs (AMD EPYC).", "single points in r²SCAN, HSE06, DD-PBE0, HISS, with the search for lower states, in our DFT code (168 atoms): 112 s on one H200.", "single points in HSE06, with the search for lower states, in our DFT code (168 atoms): 37 s on one H200."]}